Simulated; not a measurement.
{"formula": "CaHPO4", "space_group": "P1", "property": "surface energy and band edges", "of": {"face": "(1 0 0)", "terminations": ["O (out of CaO2), with H at 0.58 Å beneath it as cut", "O, with CaO (out of CaO2) at 0.22 Å and H at 0.55 Å beneath it as cut"]}, "method": {"name": "r²SCAN on a slab", "program": "dft"}, "notes": ["The cut isn't flat, but goes round some atoms.", "The cut breaks 14.9 Ca–O (2.36 to 2.65 Å) bonds per nm², besides 2.1 H···O (1.53 Å) hydrogen bonds, for the two new faces together.", "The slab's two sides differ, so its energy and stress are their means, and any pair of numbers is in the order of the terminations.", "The slab is bare and stoichiometric. A learned potential (PET-OMat) chose its cut.", "The remaining notes are on the crystal's structure and ground state.", "The gap in r²SCAN is typically 20 to 30% too narrow, by our tests."], "caution": "Some of these results are doubtful; see the notes after them.", "structure": {"cell": {"a": 6.63, "b": 6.913, "c": 7.003, "alpha": 75.92, "beta": 83.64, "gamma": 88.43}, "sites": [["Ca", "1a", 0, 0, 0], ["Ca", "1a", 0.1229, 0.4108, 0.5453], ["Ca", "1a", 0.395, 0.8995, 0.6055], ["Ca", "1a", 0.7236, 0.5485, 0.939], ["H", "1a", 0.3056, 0.2559, 0.218], ["H", "1a", 0.5622, 0.7005, 0.2961], ["H", "1a", 0.6759, 0.2366, 0.8138], ["H", "1a", 0.8261, 0.1736, 0.3173], ["P", "1a", 0.1833, 0.5012, 0.986], ["P", "1a", 0.5034, 0.9983, 0.0608], ["P", "1a", 0.6124, 0.4059, 0.4768], ["P", "1a", 0.9389, 0.9171, 0.5476], ["O", "1a", 0.0389, 0.6697, 0.0111], ["O", "1a", 0.0494, 0.0586, 0.6408], ["O", "1a", 0.0682, 0.3559, 0.9012], ["O", "1a", 0.0823, 0.7486, 0.5205], ["O", "1a", 0.2293, 0.3877, 0.2053], ["O", "1a", 0.3497, 0.9857, 0.9214], ["O", "1a", 0.3826, 0.5702, 0.8622], ["O", "1a", 0.4075, 0.0442, 0.252], ["O", "1a", 0.444, 0.2551, 0.5583], ["O", "1a", 0.5018, 0.6173, 0.4319], ["O", "1a", 0.6444, 0.816, 0.1], ["O", "1a", 0.6621, 0.177, 0.9615], ["O", "1a", 0.7299, 0.3813, 0.2838], ["O", "1a", 0.7374, 0.8486, 0.6676], ["O", "1a", 0.7601, 0.4045, 0.6313], ["O", "1a", 0.8982, 0.0382, 0.3293]], "relaxed_in": "r²SCAN", "starting_structure": "a calculated one from the Materials Project", "slab": {"atoms": 84, "thickness_A": 19.8, "surface_cell": {"a": 6.91, "b": 7.0, "gamma": 75.9}}}, "values": {"mean_surface_energy_J_per_m2": null, "ionisation_energy_eV": null, "electron_affinity_eV": null}, "ground_state": {"method": "r²SCAN", "program": "dft", "energy_above_hull_meV_per_atom": 0, "magnetic_order": "none"}, "notes_on_the_results": {"notes": ["As cut, the slab has an electric field inside, from a polar cut or from charge that passes between its sides, and it wasn't relaxed. Another termination of this face needn't have one. Such a field tilts a slab's levels, and makes its energy depend on its thickness. So its figures are unreliable, and none is given as a value.", "The remaining notes are on the crystal's structure and ground state.", "Learned potentials relaxed some other structures of this formula and put them higher, and DFT didn't calculate them, so one may still be lower."], "on_the_method": {"known_error": "None applies, since it gives no value."}}, "run_times": {"this_property": ["The learned potential PET-OMat, first guess at the structure, which DFT may not use (28 atoms): 19 s on 4 vCPUs (AMD EPYC).", "The learned potential PET-OMat, screening and relaxations of candidate slabs, 6 runs (at most 128 atoms): from 3.4 min (1 face) to 19 min (15 faces) on 16 vCPUs, summing to 53 min.", "r²SCAN single point, 18 runs: from 11 s (28 atoms, 45 k-points) to 9.4 min (168 atoms, 36 k-points, cell with vacuum) on 16 vCPUs (AMD EPYC), summing to 43 min.", "r²SCAN single point (28 atoms, 48 k-points): 7 s on 16 vCPUs (AMD EPYC).", "r²SCAN single point, 2 runs (28 atoms): 16 s (36 k-points) and 47 s (48 k-points) on 4 vCPUs.", "r²SCAN single point with band energies, 2 runs (28 atoms, bands at 1 k-point): 20 s (3×3×3 k-mesh) and 21 s (24 k-points) on 4 vCPUs (AMD EPYC).", "HSE06 single point (28 atoms, 3×3×3 k-mesh): 22 s on 16 vCPUs (AMD EPYC).", "Together these used 26 vCPU-hours.", "These runs were for 7 cuts of its faces together."]}}